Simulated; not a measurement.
{"series": "Ni adatoms on faces of W", "what_changes": "the face", "about": "These values are gathered from the members' own records, and the series may have further members that aren't given here. A pair of members is compared in the methods that have both. The methods disagree on it if two put it in opposite orders, each by more than any stated margin, and it's otherwise too close to tell if one is within that margin. Signs are counted likewise. A percentage is null where the mean size is within the margin. Agreement between methods doesn't show that they're right.", "quantities": [{"quantity": "barrier for hopping, in the easiest direction, in eV", "methods_and_checks": ["Plane-wave PAW in the DFT code. Sites and paths were searched on a learned potential that was corrected to each member's first method, and were converged in every semilocal one, while any hybrid's values are single points. A barrier for hopping is the highest saddle on the lowest route that was found from the adatom's lowest site to a copy of it, less that site's energy. On flat faces, mostly of metals, r²SCAN+rVV10's barriers have a median error of 26% against 87 measurements, which misses our mark of 20%."], "members": [{"member": "W(100)", "note": "Its own record lists a doubt.", "r²SCAN+rVV10": 1.078, "PBEsol": 1.22, "RPBE": 0.865}, {"member": "W(110)", "r²SCAN+rVV10": 0.491, "PBEsol": 0.505, "RPBE": 0.44}, {"member": "W(211)", "note": "Its own record lists a doubt.", "PBEsol": 0.501, "r²SCAN+rVV10": 0.522, "RPBE": 0.434}], "agreement": {"margin": 0.02, "all methods": {"on_each_member's_sign": {"agree": 3, "disagree": 0}, "on_each_pair's_order": {"agree": 2, "disagree": 0, "too_close_to_tell": 1}}, "PBEsol against r²SCAN+rVV10": {"on_each_member's_sign": {"agree": 3, "disagree": 0}, "on_each_pair's_order": {"agree": 2, "disagree": 0, "too_close_to_tell": 1}, "mean_difference": 0.045, "mean_absolute_difference_as_percent_of_the_mean_size": 8.5, "mean_absolute_difference_in_changes_between_members_as_percent_of_their_mean_size": 27.8}, "RPBE against r²SCAN+rVV10": {"on_each_member's_sign": {"agree": 3, "disagree": 0}, "on_each_pair's_order": {"agree": 2, "disagree": 0, "too_close_to_tell": 1}, "mean_difference": -0.117, "mean_absolute_difference_as_percent_of_the_mean_size": 16.8, "mean_absolute_difference_in_changes_between_members_as_percent_of_their_mean_size": 27.6}}}, {"quantity": "adsorption energy, in eV", "methods_and_checks": ["Plane-wave PAW in the DFT code. Sites and paths were searched on a learned potential that was corrected to each member's first method, and were converged in every semilocal one, while any hybrid's values are single points. An adsorption energy is from the clean slab and the free atom, and is negative where the atom binds. Against 26 measured adsorption energies of metal atoms, nearly all on metals, r²SCAN+rVV10's median error is 26% (0.53 eV; always guessing the measured median gives 15%), and it binds too strongly in 21. That misses our mark of 10%."], "members": [{"member": "W(100)", "note": "Its own record lists a doubt.", "r²SCAN+rVV10": -5.098, "PBEsol": -5.903, "RPBE": -4.581}, {"member": "W(110)", "r²SCAN+rVV10": -4.768, "PBEsol": -5.461, "RPBE": -4.354}, {"member": "W(211)", "note": "Its own record lists a doubt.", "PBEsol": -5.786, "r²SCAN+rVV10": -5.062, "RPBE": -4.558}], "agreement": {"margin": 0.02, "all methods": {"on_each_member's_sign": {"agree": 3, "disagree": 0}, "on_each_pair's_order": {"agree": 3, "disagree": 0}}, "PBEsol against r²SCAN+rVV10": {"on_each_member's_sign": {"agree": 3, "disagree": 0}, "on_each_pair's_order": {"agree": 3, "disagree": 0}, "mean_difference": -0.741, "mean_absolute_difference_as_percent_of_the_mean_size": 14.9, "mean_absolute_difference_in_changes_between_members_as_percent_of_their_mean_size": 33.9}, "RPBE against r²SCAN+rVV10": {"on_each_member's_sign": {"agree": 3, "disagree": 0}, "on_each_pair's_order": {"agree": 3, "disagree": 0}, "mean_difference": 0.478, "mean_absolute_difference_as_percent_of_the_mean_size": 9.6, "mean_absolute_difference_in_changes_between_members_as_percent_of_their_mean_size": 31.2}}}]}